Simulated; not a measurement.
{"material": "amorphous Ga₀.₉Ge₀.₁O₁.₅₅ on Si", "family": "amorphous insulators on silicon, germanium and other cubic channels", "design": {"channel": "Si", "host": "Ga", "guest": "Ge", "share": 0.1, "nitrogen": 0}, "what": "one periodic stack of amorphous Ga₀.₉Ge₀.₁O₁.₅₅ and Si(001), with two interfaces", "formula": "Ga48Ge5O98Si88", "method": "A stack is periodic, with two abrupt interfaces on Si(001), and has no native oxide, interlayer, hydrogen or fixed charge. The insulator has just enough extra anions to take the electrons of the faces' cut bonds. The insulator was melted and quenched between the faces by the learned potential PET-MAD, with every mass set to 25 u, under restraints that keep the channel whole, its back bonds free of anions, the anions apart and the film unpolarised. Then r²SCAN relaxed it for up to about eight steps at one k-point, with the channel's inner planes held, and lined up the two sides by the potentials at their atoms. The insulator's edges are medians over 6 cells of the glass alone, which PET-MAD quenched and r²SCAN relaxed. They are from PBE0 with 1/ε∞ of exact exchange, in one snapshot of PET-MAD's zero-point and 300 K vibrations. The channel's edges are HSE06's at r²SCAN's lattice, with the valence edge raised as spin–orbit coupling raises r²SCAN's. The code is our DFT code, but for the channel's lattice and spin–orbit shift and the glass's ε∞, which are VASP's.", "check_against_measurements": {"summary": "This method failed its check, against internal photoemission from one group on 12 channels and photoemission from seven groups on silicon. Between channels, a change in the insulator's conduction edge over the channel's valence edge was 0.68 eV off (root mean square), where 0.5 was allowed and predicting no change gives 0.70. A change of insulator was 0.69 eV off for electrons, against 0.64, and 0.87 for holes, against 0.92. Without silica, both were about twice as far off as predicting no change. Against internal photoemission, the conduction edges of insulators other than silica lay 0.5 eV too low on silicon, on average, and 0.5 eV too high on germanium. Barriers for holes were 0.7 eV too high on average, and Al₂O₃'s and HfO₂'s on silicon 0.9 to 2.3 eV too high. Nine of the alloy channels weren't compared, SiGe among them. The channel's gap, which the barrier for electrons subtracts, is unchecked, as are the density, the permittivity and the bonds.", "properties": {}}, "caveats": ["The potential feels no long-range field, and it sets where the ions near the interface end up, and so the interface's dipole. Melting eight pairs again in r²SCAN moved their mean barriers by up to 0.7 eV, and the standard errors leave that out.", "A stack has a gap if r²SCAN gives it over 0.3 eV at its one k-point. The others are averaged in, and the mean is unsound if they are the majority.", "By our own rule, a cell is partly crystallised if its cations' strongest Bragg peak is over half a perfect crystal's. Glassy ones have 0.15 to 0.4 of it, and some lie between.", "The hybrid's gaps of these glasses can miss those of real films by about 2 eV either way. Silica's is 9.9 eV against a measured 8.9 (Afanas'ev and Stesmans, 2000)."], "this_stack": {"electron_barrier_ev": null, "hole_barrier_ev": null, "r2scan_gap_at_one_k_point_ev": 0.107}, "mean_of_all_stacks": {"electron_barrier_ev": null, "hole_barrier_ev": null, "percent_with_a_gap": 0.0}, "partly_crystallised": false, "strongest_bragg_peak_of_the_cations": 0.268, "mean_atom_of_the_channel_faces": {"bonds_to_insulator_anions": 2.062, "bonds_to_insulator_cations": 0.0, "bonds_along_the_face": 0.0, "share_with_under_four_bonds": 0.062}, "largest_force_left_ev_angstrom": 0.065, "quench_ps": 15.0, "structure_from_learned_potential": {"lattice_angstrom": [[10.88, 0.0, 0.0], [0.0, 10.88, 0.0], [0.0, 0.0, 31.405]], "sites_fractional": [["Si", 0.0226, 0.0138, 0.4308], ["Si", 0.2291, 0.2129, 0.435], ["Si", 0.9965, 0.4566, 0.4332], ["Si", 0.2433, 0.7625, 0.4346], ["Si", 0.4638, 0.9444, 0.4621], ["Si", 0.7659, 0.2768, 0.4356], ["Si", 0.5313, 0.5204, 0.4312], ["Si", 0.7363, 0.7267, 0.4357], ["Si", 0.1305, 0.357, 0.3873], ["Si", 0.3872, 0.107, 0.3968], ["Si", 0.1308, 0.8799, 0.386], ["Si", 0.3689, 0.623, 0.3939], ["Si", 0.6306, 0.3768, 0.3877], ["Si", 0.8686, 0.1228, 0.3933], ["Si", 0.6153, 0.8757, 0.3957], ["Si", 0.8859, 0.6202, 0.3931], ["Si", 0.9942, 0.2418, 0.3461], ["Si", 0.2584, 0.0066, 0.3463], ["Si", 0.0005, 0.7498, 0.3471], ["Si", 0.2508, 0.4973, 0.3477], ["Si", 0.4973, 0.2452, 0.3493], ["Si", 0.7438, 0.9958, 0.3495], ["Si", 0.497, 0.7494, 0.349], ["Si", 0.7566, 0.5035, 0.3463], ["Si", 0.125, 0.125, 0.3031], ["Si", 0.375, 0.375, 0.3031], ["Si", 0.125, 0.625, 0.3031], ["Si", 0.375, 0.875, 0.3031], ["Si", 0.625, 0.125, 0.3031], ["Si", 0.875, 0.375, 0.3031], ["Si", 0.625, 0.625, 0.3031], ["Si", 0.875, 0.875, 0.3031], ["Si", 0.0, 0.0, 0.2598], ["Si", 0.25, 0.25, 0.2598], ["Si", 0.0, 0.5, 0.2598], ["Si", 0.25, 0.75, 0.2598], ["Si", 0.5, 0.0, 0.2598], ["Si", 0.75, 0.25, 0.2598], ["Si", 0.5, 0.5, 0.2598], ["Si", 0.75, 0.75, 0.2598], ["Si", 0.125, 0.375, 0.2165], ["Si", 0.375, 0.125, 0.2165], ["Si", 0.125, 0.875, 0.2165], ["Si", 0.375, 0.625, 0.2165], ["Si", 0.625, 0.375, 0.2165], ["Si", 0.875, 0.125, 0.2165], ["Si", 0.625, 0.875, 0.2165], ["Si", 0.875, 0.625, 0.2165], ["Si", 0.0, 0.25, 0.1732], ["Si", 0.25, 0.0, 0.1732], ["Si", 0.0, 0.75, 0.1732], ["Si", 0.25, 0.5, 0.1732], ["Si", 0.5, 0.25, 0.1732], ["Si", 0.75, 0.0, 0.1732], ["Si", 0.5, 0.75, 0.1732], ["Si", 0.75, 0.5, 0.1732], ["Si", 0.125, 0.125, 0.1299], ["Si", 0.375, 0.375, 0.1299], ["Si", 0.125, 0.625, 0.1299], ["Si", 0.375, 0.875, 0.1299], ["Si", 0.625, 0.125, 0.1299], ["Si", 0.875, 0.375, 0.1299], ["Si", 0.625, 0.625, 0.1299], ["Si", 0.875, 0.875, 0.1299], ["Si", 0.0019, 0.9991, 0.085], ["Si", 0.2508, 0.2548, 0.0861], ["Si", 0.9987, 0.5028, 0.083], ["Si", 0.2498, 0.7535, 0.086], ["Si", 0.4976, 1.0, 0.087], ["Si", 0.7529, 0.2545, 0.0857], ["Si", 0.503, 0.4962, 0.086], ["Si", 0.7535, 0.7501, 0.0844], ["Si", 0.1329, 0.381, 0.0401], ["Si", 0.3811, 0.1331, 0.0442], ["Si", 0.1358, 0.8837, 0.0396], ["Si", 0.3768, 0.6248, 0.0453], ["Si", 0.6369, 0.3841, 0.0401], ["Si", 0.8819, 0.1326, 0.0426], ["Si", 0.6235, 0.8782, 0.0435], ["Si", 0.8792, 0.6329, 0.0356], ["Si", 0.0328, 0.233, 0.998], ["Si", 0.2492, 0.0302, 0.9968], ["Si", 0.0306, 0.7461, 0.9936], ["Si", 0.2362, 0.5338, 0.9972], ["Si", 0.5253, 0.2386, 0.0012], ["Si", 0.7299, 0.0275, 0.0038], ["Si", 0.519, 0.7277, 0.0023], ["Si", 0.7349, 0.5272, 0.9896], ["O", 0.475, 0.5357, 0.8983], ["O", 0.3119, 0.9762, 0.7448], ["Ga", 0.0167, 0.4791, 0.8248], ["O", 0.7914, 0.9549, 0.9647], ["Ga", 0.4811, 0.5358, 0.7542], ["O", 0.0953, 0.9376, 0.7322], ["O", 0.4866, 0.2878, 0.5374], ["Ga", 0.3777, 0.3805, 0.5047], ["O", 0.1777, 0.5272, 0.8343], ["O", 0.6655, 0.7556, 0.6685], ["O", 0.4665, 0.2946, 0.9586], ["O", 0.9985, 0.8106, 0.5422], ["Ga", 0.7747, 0.809, 0.6227], ["O", 0.2082, 0.8406, 0.6006], ["O", 0.1298, 0.3091, 0.6544], ["O", 0.4323, 0.8039, 0.8801], ["O", 0.8943, 0.5322, 0.7839], ["O", 0.5043, 0.6002, 0.6973], ["Ga", 0.6491, 0.3382, 0.525], ["O", 0.7745, 0.2614, 0.7715], ["Ga", 0.796, 0.4019, 0.8926], ["Ge", 0.9678, 0.5993, 0.738], ["O", 0.9227, 0.2335, 0.6973], ["O", 0.359, 0.4006, 0.611], ["O", 0.706, 0.4679, 0.8443], ["O", 0.3226, 0.2542, 0.8109], ["Ga", 0.7278, 0.4502, 0.7816], ["Ga", 0.905, 0.9521, 0.925], ["O", 0.9404, 0.8741, 0.6223], ["Ge", 0.2839, 0.5975, 0.8018], ["O", 0.6246, 0.6298, 0.9866], ["Ga", 0.2793, 0.5329, 0.5846], ["O", 0.5271, 0.9594, 0.6905], ["O", 0.0617, 0.3624, 0.7767], ["O", 0.8081, 0.7567, 0.4814], ["O", 0.3093, 0.5381, 0.7511], ["O", 0.2274, 0.7161, 0.8946], ["Ga", 0.9334, 0.9251, 0.7532], ["O", 0.4868, 0.1513, 0.7551], ["Ga", 0.0648, 0.7432, 0.8899], ["Ga", 0.576, 0.5822, 0.8529], ["O", 0.6738, 0.9852, 0.7589], ["O", 0.8062, 0.0176, 0.5418], ["O", 0.3499, 0.8468, 0.4578], ["Ga", 0.0838, 0.4934, 0.5284], ["O", 0.3393, 0.0133, 0.8648], ["Ga", 0.054, 0.2554, 0.9013], ["O", 0.5725, 0.0395, 0.9111], ["O", 0.7045, 0.2453, 0.4815], ["Ga", 0.6641, 0.9151, 0.5348], ["O", 0.863, 0.9834, 0.7033], ["O", 0.2749, 0.7642, 0.7993], ["O", 0.8409, 0.798, 0.7802], ["Ga", 0.1657, 0.2402, 0.7905], ["Ga", 0.0576, 0.3248, 0.7145], ["O", 0.0929, 0.0587, 0.553], ["Ga", 0.2506, 0.7346, 0.6458], ["O", 0.1186, 0.1185, 0.451], ["O", 0.139, 0.7114, 0.4674], ["O", 0.0829, 0.3249, 0.5588], ["Ga", 0.199, 0.0068, 0.5985], ["Ga", 0.2803, 0.8484, 0.8531], ["O", 0.317, 0.9896, 0.9539], ["O", 0.9567, 0.6436, 0.8605], ["O", 0.3188, 0.7862, 0.6952], ["Ga", 0.9632, 0.5662, 0.6502], ["O", 0.0912, 0.4533, 0.4727], ["O", 0.1335, 0.1241, 0.9867], ["O", 0.0009, 0.8059, 0.9438], ["O", 0.4481, 0.5881, 0.8136], ["O", 0.5756, 0.8795, 0.4886], ["O", 0.3055, 0.5107, 0.9513], ["Ga", 0.6661, 0.7702, 0.7783], ["O", 0.7087, 0.4909, 0.549], ["Ge", 0.5989, 0.1783, 0.8868], ["Ga", 0.4919, 0.2572, 0.803], ["O", 0.0904, 0.6834, 0.6509], ["Ga", 0.4889, 0.9798, 0.7496], ["Ga", 0.6932, 0.0008, 0.691], ["Ga", 0.0073, 0.2888, 0.6123], ["Ga", 0.8427, 0.7539, 0.8403], ["Ga", 0.3836, 0.383, 0.9182], ["O", 0.7453, 0.4309, 0.7167], ["O", 0.3689, 0.631, 0.6221], ["O", 0.4149, 0.0548, 0.4927], ["Ga", 0.1768, 0.1988, 0.535], ["O", 0.2312, 0.2859, 0.9026], ["O", 0.6291, 0.1327, 0.9907], ["O", 0.6383, 0.4959, 0.6408], ["O", 0.9105, 0.0436, 0.7975], ["O", 0.9571, 0.3739, 0.869], ["O", 0.6332, 0.6215, 0.4473], ["O", 0.6626, 0.1828, 0.6895], ["Ga", 0.4897, 0.2075, 0.7006], ["O", 0.1201, 0.1553, 0.8392], ["O", 0.7294, 0.2509, 0.9041], ["O", 0.2625, 0.2598, 0.4867], ["O", 0.7121, 0.2704, 0.5789], ["O", 0.2771, 0.4916, 0.5287], ["O", 0.7086, 0.7778, 0.5667], ["O", 0.5133, 0.8072, 0.7558], ["Ga", 0.9627, 0.9715, 0.5308], ["Ga", 0.8004, 0.6409, 0.5459], ["O", 0.1169, 0.5832, 0.5789], ["Ga", 0.5015, 0.7818, 0.6942], ["O", 0.0328, 0.4887, 0.7021], ["O", 0.7777, 0.4914, 0.9419], ["O", 0.1299, 0.6359, 0.9842], ["Ga", 0.2964, 0.2907, 0.6501], ["O", 0.4428, 0.7704, 0.9605], ["O", 0.9157, 0.1458, 0.6147], ["Ga", 0.9836, 0.7401, 0.4875], ["Ga", 0.0406, 0.7492, 0.5954], ["Ge", 0.2154, 0.0556, 0.707], ["O", 0.1635, 0.1918, 0.733], ["O", 0.3422, 0.1375, 0.6744], ["O", 0.8643, 0.6433, 0.696], ["Ga", 0.9517, 0.0174, 0.6528], ["O", 0.6195, 0.1541, 0.8294], ["O", 0.9805, 0.9361, 0.4731], ["O", 0.0779, 0.7012, 0.755], ["O", 0.1077, 0.8802, 0.8535], ["O", 0.4273, 0.3579, 0.686], ["O", 0.8771, 0.3732, 0.4463], ["O", 0.6586, 0.6062, 0.7572], ["O", 0.902, 0.4185, 0.6253], ["O", 0.9915, 0.2961, 0.9539], ["O", 0.5023, 0.4444, 0.475], ["O", 0.8728, 0.897, 0.8703], ["O", 0.7338, 0.9848, 0.633], ["Ga", 0.4556, 0.12, 0.544], ["Ga", 0.2925, 0.1737, 0.8636], ["O", 0.871, 0.654, 0.6058], ["O", 0.3019, 0.1328, 0.5753], ["O", 0.4642, 0.2695, 0.8739], ["Ga", 0.2133, 0.8126, 0.7448], ["Ga", 0.7469, 0.1034, 0.7932], ["Ga", 0.4662, 0.4966, 0.6492], ["Ga", 0.3781, 0.6689, 0.9177], ["Ga", 0.7431, 0.4235, 0.6029], ["Ga", 0.6931, 0.5909, 0.6922], ["O", 0.9893, 0.0868, 0.9021], ["O", 0.9383, 0.5879, 0.5164], ["O", 0.6731, 0.7228, 0.837], ["O", 0.5856, 0.0403, 0.5672], ["Ga", 0.7483, 0.1061, 0.59], ["O", 0.557, 0.3918, 0.7754], ["Ge", 0.7791, 0.2752, 0.7149], ["Ga", 0.0085, 0.0182, 0.8473], ["Ga", 0.4332, 0.9478, 0.9136], ["O", 0.132, 0.0374, 0.6554]]}, "structure_after_r2scan": {"lattice_angstrom": [[10.88, 0.0, 0.0], [0.0, 10.88, 0.0], [0.0, 0.0, 31.405]], "sites_fractional": [["Si", 0.0144, 0.0156, 0.4312], ["Si", 0.2206, 0.2174, 0.4363], ["Si", 0.9887, 0.4583, 0.4328], ["Si", 0.2307, 0.766, 0.435], ["Si", 0.4268, 0.9681, 0.4666], ["Si", 0.7574, 0.2796, 0.4353], ["Si", 0.5225, 0.5231, 0.4317], ["Si", 0.7327, 0.723, 0.4342], ["Si", 0.1275, 0.3606, 0.3875], ["Si", 0.3834, 0.1053, 0.4005], ["Si", 0.122, 0.8821, 0.3861], ["Si", 0.3612, 0.6258, 0.3954], ["Si", 0.6232, 0.3798, 0.3883], ["Si", 0.8631, 0.1257, 0.3942], ["Si", 0.6324, 0.8609, 0.3879], ["Si", 0.8819, 0.618, 0.3917], ["Si", 0.9929, 0.2417, 0.3466], ["Si", 0.256, 0.0045, 0.3475], ["Si", 0.9978, 0.7486, 0.3467], ["Si", 0.25, 0.4981, 0.3477], ["Si", 0.4964, 0.243, 0.3502], ["Si", 0.7478, 0.9996, 0.3477], ["Si", 0.4908, 0.746, 0.3486], ["Si", 0.7524, 0.5008, 0.346], ["Si", 0.125, 0.125, 0.3031], ["Si", 0.375, 0.375, 0.3031], ["Si", 0.125, 0.625, 0.3031], ["Si", 0.375, 0.875, 0.3031], ["Si", 0.625, 0.125, 0.3031], ["Si", 0.875, 0.375, 0.3031], ["Si", 0.625, 0.625, 0.3031], ["Si", 0.875, 0.875, 0.3031], ["Si", 0.0, 0.0, 0.2598], ["Si", 0.25, 0.25, 0.2598], ["Si", 0.0, 0.5, 0.2598], ["Si", 0.25, 0.75, 0.2598], ["Si", 0.5, 0.0, 0.2598], ["Si", 0.75, 0.25, 0.2598], ["Si", 0.5, 0.5, 0.2598], ["Si", 0.75, 0.75, 0.2598], ["Si", 0.125, 0.375, 0.2165], ["Si", 0.375, 0.125, 0.2165], ["Si", 0.125, 0.875, 0.2165], ["Si", 0.375, 0.625, 0.2165], ["Si", 0.625, 0.375, 0.2165], ["Si", 0.875, 0.125, 0.2165], ["Si", 0.625, 0.875, 0.2165], ["Si", 0.875, 0.625, 0.2165], ["Si", 0.0, 0.25, 0.1732], ["Si", 0.25, 0.0, 0.1732], ["Si", 0.0, 0.75, 0.1732], ["Si", 0.25, 0.5, 0.1732], ["Si", 0.5, 0.25, 0.1732], ["Si", 0.75, 0.0, 0.1732], ["Si", 0.5, 0.75, 0.1732], ["Si", 0.75, 0.5, 0.1732], ["Si", 0.125, 0.125, 0.1299], ["Si", 0.375, 0.375, 0.1299], ["Si", 0.125, 0.625, 0.1299], ["Si", 0.375, 0.875, 0.1299], ["Si", 0.625, 0.125, 0.1299], ["Si", 0.875, 0.375, 0.1299], ["Si", 0.625, 0.625, 0.1299], ["Si", 0.875, 0.875, 0.1299], ["Si", 0.0001, 0.9995, 0.0856], ["Si", 0.2497, 0.2548, 0.0865], ["Si", 0.9963, 0.5039, 0.0835], ["Si", 0.2483, 0.7539, 0.0862], ["Si", 0.4956, 0.0006, 0.0873], ["Si", 0.7509, 0.2553, 0.0858], ["Si", 0.5012, 0.4972, 0.0862], ["Si", 0.7509, 0.7505, 0.0845], ["Si", 0.128, 0.3794, 0.0412], ["Si", 0.3762, 0.1307, 0.0443], ["Si", 0.1309, 0.8826, 0.0401], ["Si", 0.3734, 0.6243, 0.0453], ["Si", 0.6318, 0.3831, 0.0403], ["Si", 0.8776, 0.1303, 0.0433], ["Si", 0.6185, 0.877, 0.0439], ["Si", 0.8736, 0.6309, 0.0358], ["Si", 0.0267, 0.2313, 0.9999], ["Si", 0.2414, 0.0285, 0.9979], ["Si", 0.0253, 0.7429, 0.9955], ["Si", 0.2294, 0.5313, 0.9991], ["Si", 0.5208, 0.236, 0.0024], ["Si", 0.7245, 0.0265, 0.005], ["Si", 0.5147, 0.7274, 0.0023], ["Si", 0.7275, 0.5256, 0.9907], ["O", 0.462, 0.5272, 0.8999], ["O", 0.2965, 0.967, 0.7487], ["Ga", 0.0027, 0.4716, 0.8266], ["O", 0.7812, 0.9509, 0.9655], ["Ga", 0.4661, 0.5266, 0.7568], ["O", 0.0777, 0.9305, 0.7371], ["O", 0.4732, 0.2876, 0.5367], ["Ga", 0.3645, 0.3872, 0.5062], ["O", 0.1637, 0.5174, 0.8373], ["O", 0.6447, 0.7463, 0.6682], ["O", 0.461, 0.2885, 0.9591], ["O", 0.9882, 0.814, 0.5433], ["Ga", 0.7512, 0.8078, 0.6224], ["O", 0.1922, 0.8408, 0.6044], ["O", 0.1158, 0.3005, 0.6538], ["O", 0.421, 0.7949, 0.8805], ["O", 0.8787, 0.5231, 0.7856], ["O", 0.4881, 0.5907, 0.7], ["Ga", 0.6372, 0.3347, 0.5259], ["O", 0.7607, 0.2579, 0.7729], ["Ga", 0.7833, 0.3938, 0.8945], ["Ge", 0.9523, 0.5899, 0.7397], ["O", 0.9075, 0.2298, 0.6982], ["O", 0.3409, 0.3993, 0.6099], ["O", 0.692, 0.4586, 0.846], ["O", 0.3079, 0.2495, 0.8135], ["Ga", 0.7131, 0.4408, 0.7837], ["Ga", 0.8971, 0.9473, 0.9271], ["O", 0.918, 0.8729, 0.6221], ["Ge", 0.2699, 0.588, 0.8048], ["O", 0.6191, 0.6302, 0.9853], ["Ga", 0.2601, 0.5337, 0.5861], ["O", 0.5102, 0.9506, 0.6929], ["O", 0.0498, 0.359, 0.778], ["O", 0.8001, 0.7694, 0.4777], ["O", 0.2946, 0.5264, 0.7544], ["O", 0.2165, 0.7083, 0.8959], ["Ga", 0.9137, 0.9204, 0.7555], ["O", 0.4655, 0.1466, 0.7564], ["Ga", 0.0541, 0.736, 0.8918], ["Ga", 0.563, 0.5733, 0.8555], ["O", 0.6577, 0.9897, 0.7593], ["O", 0.7941, 0.0185, 0.5412], ["O", 0.3361, 0.8508, 0.4586], ["Ga", 0.0634, 0.4941, 0.5298], ["O", 0.328, 0.0049, 0.8664], ["Ga", 0.0411, 0.2505, 0.9044], ["O", 0.5609, 0.0297, 0.9121], ["O", 0.6952, 0.2482, 0.4812], ["Ga", 0.652, 0.9206, 0.53], ["O", 0.8457, 0.9757, 0.7045], ["O", 0.2607, 0.7543, 0.8017], ["O", 0.8225, 0.7931, 0.7833], ["Ga", 0.1524, 0.2353, 0.7919], ["Ga", 0.0467, 0.3184, 0.7144], ["O", 0.0855, 0.0605, 0.5545], ["Ga", 0.231, 0.7322, 0.6495], ["O", 0.1112, 0.121, 0.4497], ["O", 0.1242, 0.7155, 0.4669], ["O", 0.0604, 0.3273, 0.5588], ["Ga", 0.1828, 0.0088, 0.6029], ["Ga", 0.2682, 0.8419, 0.8549], ["O", 0.3052, 0.9854, 0.9543], ["O", 0.9447, 0.6384, 0.862], ["O", 0.3018, 0.7749, 0.6994], ["Ga", 0.9425, 0.5652, 0.6516], ["O", 0.0776, 0.4625, 0.4735], ["O", 0.1281, 0.1248, 0.9865], ["O", 0.9934, 0.8015, 0.9455], ["O", 0.4352, 0.5809, 0.8158], ["O", 0.5637, 0.9211, 0.4806], ["O", 0.2954, 0.5049, 0.9526], ["Ga", 0.6507, 0.7558, 0.7819], ["O", 0.6926, 0.487, 0.5506], ["Ge", 0.5838, 0.1707, 0.8892], ["Ga", 0.4757, 0.2492, 0.8048], ["O", 0.0687, 0.6824, 0.6519], ["Ga", 0.4736, 0.9743, 0.7522], ["Ga", 0.6753, 0.9982, 0.6932], ["Ga", 0.989, 0.2859, 0.6137], ["Ga", 0.8288, 0.7492, 0.8434], ["Ga", 0.371, 0.3752, 0.9204], ["O", 0.7289, 0.4253, 0.7177], ["O", 0.3471, 0.6268, 0.6256], ["O", 0.3667, 0.0486, 0.5049], ["Ga", 0.1644, 0.2048, 0.5377], ["O", 0.2171, 0.2778, 0.9043], ["O", 0.6253, 0.1319, 0.9906], ["O", 0.6179, 0.4893, 0.642], ["O", 0.8927, 0.0379, 0.8001], ["O", 0.944, 0.3664, 0.8707], ["O", 0.6259, 0.624, 0.4476], ["O", 0.6452, 0.1787, 0.6908], ["Ga", 0.4686, 0.2008, 0.7017], ["O", 0.1087, 0.1445, 0.8392], ["O", 0.7173, 0.2422, 0.9044], ["O", 0.2493, 0.267, 0.4872], ["O", 0.6953, 0.2655, 0.5795], ["O", 0.2614, 0.4958, 0.5298], ["O", 0.6927, 0.7815, 0.5633], ["O", 0.5033, 0.8016, 0.7583], ["Ga", 0.9533, 0.9757, 0.532], ["Ga", 0.7829, 0.6363, 0.5494], ["O", 0.098, 0.5863, 0.5792], ["Ga", 0.4842, 0.7745, 0.6969], ["O", 0.0161, 0.4822, 0.7023], ["O", 0.7678, 0.4865, 0.9428], ["O", 0.1248, 0.6336, 0.9847], ["Ga", 0.282, 0.271, 0.6437], ["O", 0.4372, 0.7695, 0.96], ["O", 0.8973, 0.1415, 0.6154], ["Ga", 0.9711, 0.7437, 0.4893], ["Ga", 0.0267, 0.7537, 0.5971], ["Ge", 0.1996, 0.0471, 0.71], ["O", 0.1483, 0.1859, 0.7348], ["O", 0.3248, 0.1251, 0.6759], ["O", 0.846, 0.6366, 0.6985], ["Ga", 0.9333, 0.0135, 0.6545], ["O", 0.6026, 0.1476, 0.8312], ["O", 0.9741, 0.9413, 0.4742], ["O", 0.0637, 0.6897, 0.7571], ["O", 0.0949, 0.8729, 0.855], ["O", 0.4057, 0.3468, 0.6838], ["O", 0.8704, 0.374, 0.4457], ["O", 0.6428, 0.596, 0.7597], ["O", 0.8842, 0.4174, 0.6256], ["O", 0.9792, 0.2938, 0.9562], ["O", 0.4888, 0.4484, 0.4752], ["O", 0.8605, 0.8921, 0.8727], ["O", 0.7112, 0.981, 0.6342], ["Ga", 0.437, 0.1248, 0.5505], ["Ga", 0.2772, 0.164, 0.8655], ["O", 0.8458, 0.6527, 0.6074], ["O", 0.2853, 0.1494, 0.5844], ["O", 0.4494, 0.2614, 0.8763], ["Ga", 0.1961, 0.8062, 0.7487], ["Ga", 0.7317, 0.101, 0.7957], ["Ga", 0.4448, 0.4894, 0.6511], ["Ga", 0.367, 0.6618, 0.9194], ["Ga", 0.7236, 0.4173, 0.6048], ["Ga", 0.6744, 0.5831, 0.6934], ["O", 0.9779, 0.0826, 0.9033], ["O", 0.9184, 0.5924, 0.5173], ["O", 0.6602, 0.7131, 0.8404], ["O", 0.5723, 0.0388, 0.566], ["Ga", 0.7325, 0.1006, 0.5908], ["O", 0.542, 0.3828, 0.777], ["Ge", 0.7631, 0.2699, 0.716], ["Ga", 0.9957, 0.0118, 0.8487], ["Ga", 0.4233, 0.9356, 0.916], ["O", 0.1096, 0.0318, 0.6587]]}, "definitions": "The barrier for holes is the channel's valence edge less the insulator's, and that for electrons is the insulator's conduction edge less the channel's. By our own rule, the glass's valence edge passes over one filled level for every 20 anions, which in oxides usually puts it 0.2 to 0.7 eV under the highest, and with nitrogen can put it further. Its conduction edge passes over up to as many empty levels that are spread over fewer than ten atoms.", "notes_on_the_results": {"why_null": "Most of this design's stacks have no gap, so charge can cross their interfaces and pin the line-up. The mean barriers are left null, as are those of each stack with no gap."}, "run_times": ["r²SCAN and HSE06 on the channel's crystal in our DFT code (8 atoms): 26 s on 16 vCPUs (Intel Xeon).", "melt, quench and vibrations of the glass with PET-MAD, 6 runs (125 atoms): 2,273 to 2,785 s each on 4 vCPUs (AMD EPYC).", "r²SCAN relaxation of the glass in our DFT code, 6 runs (125 atoms): 166 to 715 s each on 16 vCPUs (AMD EPYC, Intel Xeon).", "levels of the glass in our DFT code, once with HSE06 and twice with dielectric-dependent PBE0, 6 runs (125 atoms): 466 to 1,133 s each on 16 vCPUs (AMD EPYC, Intel Xeon).", "melt and quench of the insulator on the channel with PET-MAD, 10 runs (239 atoms): 616 to 1,531 s each on 16 vCPUs (AMD EPYC, Intel Xeon).", "r²SCAN relaxation of the stack in our DFT code, 10 runs (239 atoms): 139 to 289 s each on 16 vCPUs (AMD EPYC, Intel Xeon)."]}